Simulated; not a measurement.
{"formula": "NbPtSe5", "space_group": "Cmcm", "property": "relaxed structure and formation energy", "method": {"name": "r²SCAN+rVV10", "program": "dft", "known_error": "On layered crystals in our tests, it missed measured formation enthalpies by 0.08 eV per atom and volumes by 1.9% on average. Its competing phases and elements may have used any of our builds. Put on one zero, their energies agreed within 0.13 meV per atom in nine of ten, but about one magnetic run in fifty ended in another state."}, "notes": ["The values with spin–orbit coupling rest on a further run, with no atom moved. All the others leave it out.", "The hull is built from a list of measured and predicted phases of these elements, in the same method. Most of those were relaxed by a learned potential and then loosely by DFT, which in a few left the potential's cell as it was.", "In our tests the cohesive energies of 22 transition metals missed by 0.4 eV per atom on average, and a compound carries its elements' errors in proportion.", "The states at the Fermi level are averaged over about 0.1 eV.", "A label such as Se1 counts that element's sites, in the structure's order.", "The formation energy is relative to fcc Pt, bcc Nb and trigonal Se.", "Our list of phases has no other structure of this formula, so none was compared."], "values": {"formation_energy_eV_per_atom": -0.616, "energy_above_hull_meV_per_atom": 31, "cohesive_energy_eV_per_atom": 4.39, "band_gap_eV": 0.0, "states_at_fermi_level_per_eV_per_atom": 0.19, "unenhanced_sommerfeld_coefficient_mJ_per_K2_per_mol_of_atoms": 0.45, "density_g_per_cm3": 7.15, "volume_Å3_per_atom": 22.66, "magnetic_order": "none", "formation_energy_with_spin_orbit_eV_per_atom": -0.613, "band_gap_with_spin_orbit_eV": 0.0, "states_at_fermi_level_with_spin_orbit_per_eV_per_atom": 0.19, "dimensions_of_bonding": 2, "is_polar": false, "nearest_neighbours_Å": {"Pt–Se": 2.49, "Nb–Se": 2.62}, "neighbours": {"Pt": "6 Se (2 at 2.49 and 4 at 2.51 Å) [PtSe₆ octahedron, angles 84 to 96°]", "Nb": "8 Se (2 at 2.62, 4 at 2.66 and 2 at 2.75 Å)", "Se1": "2 Nb at 2.62 Å (84° apart) and 4 Se at 3.05 Å", "Se2": "1 Pt at 2.49 Å, 2 Nb at 2.66 Å and 1 Se at 2.92 Å", "Se3": "2 Pt at 2.51 Å, 1 Nb at 2.75 Å and 2 Se at 3.05 Å"}, "shortest_distances_of_other_pairs_Å": {"Pt–Pt": 3.51, "Nb–Nb": 3.51, "Pt–Nb": 3.98}, "lowest_mixture_of_other_formulas": [{"formula": "NbSe3", "space_group": "P2_1/m", "share_of_atoms": 0.571, "formation_energy_eV_per_atom": -0.801, "structure_is_from": "the Materials Project"}, {"formula": "PtSe2", "space_group": "P-3m1", "share_of_atoms": 0.429, "formation_energy_eV_per_atom": -0.443, "structure_is_from": "the Materials Project"}], "energy_above_that_mixture_meV_per_atom": 31}, "structure": {"cell": {"a": 3.514, "b": 12.647, "c": 14.281}, "sites": [["Pt", "4a", 0, 0, 0], ["Nb", "4c", 0, 0.4955, 0.25], ["Se", "4c", 0, 0.8415, 0.25], ["Se", "8f", 0, 0.104, 0.1479], ["Se", "8f", 0, 0.3917, 0.0808]], "relaxed_in": "r²SCAN+rVV10", "before_relaxation": {"source": "a guess, made by putting other elements into a structure that a learned potential had relaxed, and scaling its cell", "space_group": "Cmcm", "cell": {"a": 3.494, "b": 12.987, "c": 14.502}, "sites": [["Pt", "4a", 0, 0, 0], ["Nb", "4c", 0, 0.4914, 0.25], ["Se", "4c", 0, 0.8367, 0.25], ["Se", "8f", 0, 0.1, 0.1482], ["Se", "8f", 0, 0.3968, 0.0831]]}}, "notes_on_the_results": {"notes": ["DFT reaches this structure both by itself and after a learned potential has taken the relaxation's first steps. No distortion of lower symmetry was looked for, except any that an order of spins or orbitals brings, so the crystal may be unstable against one.", "Through its 6 Se, Pt shares edges with 2 Pt and 4 Nb. Through its 8 Se, Nb shares faces with 2 Nb, and edges with 4 Pt.", "The strongest bonds, judged by their lengths, form layers, and the shortest contact between those is Se–Se at 3.76 Å.", "No lower state came from starting with parallel spins.", "Its electrons could fill whole bands, but these overlap the next by at least 1.66 eV."]}, "run_times": {"relaxation_and_ground_state": ["The learned potential PET-MAD, first guess at the structure, which DFT may not use (14 atoms): 14 s on 4 vCPUs (AMD EPYC).", "r²SCAN+rVV10 single point, 2 runs (14 atoms, 40 k-points, spin-polarised): 20 to 35 s each on 4 vCPUs (Intel Xeon).", "r²SCAN+rVV10 single point, 3 runs (14 atoms, 180 k-points, light settings): from 4 s to 22 s (spin-polarised) on 16 vCPUs, summing to 42 s.", "r²SCAN+rVV10 relaxation, 4 runs (14 atoms): from 14 s (54 k-points, 4 steps) to 49 s (225 k-points, 9 steps) on 16 vCPUs (Intel Xeon), summing to 2.0 min.", "r²SCAN+rVV10 single point with band energies (14 atoms, 160 k-points, bands at 152 k-points): 11 s on 16 vCPUs (AMD EPYC).", "r²SCAN+rVV10 single point with density of states (14 atoms, 54 k-points, 432-point k-mesh for the density of states): 32 s on 16 vCPUs (Intel Xeon).", "r²SCAN+rVV10+SOC single point with density of states (14 atoms, 54 k-points, 432-point k-mesh for the density of states): 63 s on 16 vCPUs (Intel Xeon).", "Together these used 77 vCPU-minutes."]}}